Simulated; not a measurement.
{"material": "amorphous Ge₃₁Si₁₃In₁₂Se₄₄", "family": "selector and phase-change alloys", "design": {"base": "Se", "second": "Ge", "second_percent": 31, "third": "In", "third_percent": 12, "fourth": "Si", "fourth_percent": 13}, "nominal_atomic_percent": {"Ge": 31.0, "In": 12.0, "Se": 44.0, "Si": 13.0}, "method": "One cell of this glass, which learned potentials quenched from the melt and DFT then relaxed. One cell's values scatter about the glass's. The melts were cooled under a load, which was chosen to bring six trial glasses near their measured densities. So fast a quench leaves more disorder than a real glass has, and the composition may really crystallise or unmix. VASP then calculated the cells in r²SCAN+rVV10 at one k-point, without spin. A cell counts as relaxed if no force is over 0.15 eV/Å. A learned potential proposes how the ions follow a strain or a field, and directions in which it slides are pinned. That can leave one cell's modulus a fifth too high. The moduli are Voigt's averages, an upper bound. Neighbours are counted within 0.4 Å of the sum of their covalent radii but not across four-membered rings, and their means are over the atoms. The mean bond length averages each kind of bond's median. The formation energy is from the elements' crystals and molecules, whose runs had their own cutoff and k-meshes, with no correction. The electrons' responses are plain r²SCAN's. The spectrum is of independent electrons on a finer mesh, with the empty bands raised by HSE06's shift. Tauc's line is fitted where α is 100,000 to 400,000 per cm. The index is at 1550 nm, from that spectrum alone. The index leaves out the defects' absorption, below the Tauc gap or under 0.25 eV in r²SCAN. A nearly gapless cell's index can be a fifth from the others'.", "check_against_measurements": {"summary": "Against measurements on chalcogenide films and glasses, this method's mean error, and its root-mean-square error in a change, were: density 3% low and 4% (32 cases, and 1 with no value); Young's modulus 14% low and 20% (32 cases); index 7% high and 11% (18 cases); dielectric constant κ 4% high and 24% (8 cases, and 2 with no value); Tauc gap 22% low and 29% (27 cases). Over amorphous materials of all sorts, they were 1% high and 2% for 50 bond lengths, and 1% high and 13% for 53 coordination numbers. Between like materials the Tauc gap did no better than predicting no change. There were too few cases to judge dielectric constant κ. No formation energy or thermal conductivity was compared.", "properties": {"density": {"bar": "met", "least_change_taken_as_resolved": "10%"}, "Young's modulus": {"bar": "missed, with an error in a change of 20%, against a bar of 13% and 44% for predicting no change", "least_change_taken_as_resolved": "22%"}, "refractive index": {"bar": "missed, with an error in a change of 11%, against a bar of 3.5% and 22% for predicting no change", "least_change_taken_as_resolved": "13%"}, "mean bond length": {"bar": "missed, with an error in a change of 2.7% among films, against a bar of 2% and 22% for predicting no change", "least_change_taken_as_resolved": "4%"}, "mean coordination number": {"bar": "missed, with an error in a change of 13% (15% among films), against a bar of 10% and 69% for predicting no change", "least_change_taken_as_resolved": "17%"}}, "failed": {"Tauc gap, between like materials": "an error in a change of 29%, against a bar of 9% and 24% for predicting no change"}}, "atoms_in_the_cell": {"Ge": 31, "In": 12, "Se": 44, "Si": 13}, "density_g_per_cm3": 4.683, "youngs_modulus_gpa": 36.061, "mean_coordination": 3.08, "mean_bond_length_angstrom": 2.483, "formation_energy_ev_per_atom": -0.22, "bulk_modulus_gpa": 26.922, "shear_modulus_gpa": 14.122, "failures": [], "structure_from_the_learned_potential": {"cubic_cell_side_angstrom": 13.874, "positions_angstrom": {"Ge": [[8.882, 13.774, 5.588], [5.356, 12.047, 6.489], [3.077, 6.06, 8.495], [8.047, 3.393, 13.167], [10.012, 7.121, 1.147], [0.462, 0.321, 0.695], [10.56, 8.245, 9.296], [9.093, 11.614, 6.797], [6.434, 10.62, 10.084], [7.127, 12.11, 8.198], [6.128, 6.421, 10.475], [8.239, 9.486, 5.871], [9.098, 1.42, 7.638], [5.089, 7.522, 5.441], [5.796, 9.914, 5.221], [2.285, 9.573, 7.42], [10.286, 3.123, 11.904], [3.348, 11.779, 7.892], [7.873, 0.286, 11.264], [12.467, 3.489, 13.116], [10.319, 0.63, 11.527], [8.861, 2.617, 1.479], [8.444, 7.872, 7.821], [12.507, 1.904, 1.127], [6.288, 8.359, 8.993], [13.133, 5.831, 13.354], [10.885, 11.794, 8.503], [13.282, 11.423, 9.04], [6.991, 11.967, 12.125], [7.16, 13.739, 3.698], [10.728, 0.307, 9.115]], "In": [[12.158, 7.445, 11.396], [2.513, 10.833, 2.274], [4.981, 0.754, 1.727], [0.227, 5.52, 8.611], [10.818, 11.937, 12.466], [6.874, 9.609, 1.205], [9.804, 5.041, 4.52], [1.907, 1.352, 12.579], [11.964, 11.156, 5.269], [13.017, 9.307, 2.471], [12.641, 1.372, 5.654], [3.145, 12.742, 11.979]], "Se": [[13.468, 12.459, 11.225], [13.018, 2.926, 3.289], [10.39, 0.809, 1.15], [12.972, 12.221, 0.828], [6.52, 5.027, 0.185], [7.086, 0.635, 8.911], [2.086, 10.396, 13.09], [13.272, 6.276, 1.868], [5.221, 0.192, 5.263], [0.496, 13.053, 5.652], [10.225, 4.566, 1.973], [4.395, 4.28, 3.51], [9.864, 10.482, 10.233], [3.932, 5.654, 10.716], [9.164, 7.206, 12.691], [8.528, 11.342, 13.85], [4.318, 4.325, 7.227], [11.084, 7.341, 4.521], [7.954, 7.562, 2.569], [0.044, 2.681, 11.384], [12.139, 9.494, 13.211], [11.484, 3.877, 6.26], [1.442, 5.952, 5.14], [5.51, 8.471, 13.211], [12.297, 8.356, 7.539], [12.912, 1.233, 8.377], [3.513, 2.924, 0.197], [4.002, 10.953, 10.099], [7.45, 4.937, 5.535], [11.039, 4.241, 9.866], [7.163, 4.558, 9.381], [7.463, 2.382, 3.33], [2.429, 0.009, 8.642], [0.777, 7.971, 10.455], [10.953, 13.776, 4.426], [10.264, 10.472, 2.733], [5.177, 12.299, 13.608], [6.446, 1.809, 12.392], [1.627, 6.006, 13.04], [1.888, 2.365, 5.548], [5.519, 10.882, 3.0], [1.596, 9.577, 5.103], [2.976, 7.729, 2.183], [1.755, 0.201, 2.708]], "Si": [[0.228, 9.215, 8.677], [3.065, 4.338, 5.378], [1.645, 5.99, 1.437], [13.847, 10.975, 12.967], [6.918, 6.779, 12.687], [2.847, 7.711, 4.519], [2.628, 3.901, 2.075], [9.862, 3.779, 7.924], [1.366, 2.358, 3.327], [0.396, 13.256, 7.88], [8.273, 5.45, 7.586], [9.443, 8.78, 3.935], [4.237, 8.052, 7.632]]}}, "structure_relaxed_by_dft": {"cubic_cell_side_angstrom": 13.835, "positions_angstrom": {"Ge": [[8.776, 13.676, 5.552], [5.349, 12.045, 6.487], [3.065, 6.039, 8.434], [7.986, 3.542, 13.076], [9.894, 7.194, 1.161], [0.594, 0.275, 0.587], [10.555, 8.21, 9.323], [9.055, 11.551, 6.821], [6.397, 10.632, 10.147], [7.1, 12.052, 8.233], [6.049, 6.373, 10.5], [8.178, 9.408, 5.925], [9.084, 1.414, 7.554], [5.098, 7.533, 5.423], [5.777, 9.903, 5.258], [2.301, 9.549, 7.414], [10.247, 3.218, 11.639], [3.334, 11.781, 7.879], [7.863, 0.353, 11.285], [12.413, 3.452, 12.972], [10.334, 0.694, 11.516], [8.865, 2.605, 1.364], [8.434, 7.86, 7.881], [12.491, 1.784, 0.979], [6.28, 8.36, 9.059], [13.096, 5.777, 13.404], [10.886, 11.754, 8.499], [13.308, 11.424, 9.023], [6.909, 12.033, 12.175], [7.064, 13.769, 3.629], [10.696, 0.31, 9.074]], "In": [[12.12, 7.398, 11.425], [2.567, 10.886, 2.237], [5.124, 0.975, 1.514], [0.252, 5.391, 8.698], [10.773, 11.952, 12.618], [6.749, 9.559, 1.244], [9.604, 4.799, 4.321], [2.006, 1.387, 12.385], [12.022, 10.93, 5.171], [12.757, 9.108, 2.577], [12.533, 1.287, 5.578], [2.98, 12.624, 11.911]], "Se": [[13.532, 12.387, 11.257], [12.978, 2.742, 3.187], [10.374, 0.701, 1.101], [13.188, 12.089, 0.985], [6.411, 5.063, 0.339], [7.077, 0.612, 8.89], [2.11, 10.216, 13.068], [13.303, 6.134, 1.994], [5.177, 0.249, 5.266], [0.486, 12.98, 5.593], [10.261, 4.583, 1.753], [4.453, 4.143, 3.528], [9.927, 10.461, 10.295], [3.858, 5.571, 10.673], [8.977, 7.344, 12.69], [8.361, 11.329, 0.094], [4.324, 4.263, 7.229], [10.916, 7.187, 4.512], [7.798, 7.48, 2.593], [0.165, 2.825, 11.247], [12.06, 9.418, 13.274], [11.427, 3.827, 6.055], [1.476, 5.911, 5.11], [5.315, 8.465, 13.212], [12.23, 8.375, 7.488], [12.882, 1.272, 8.297], [3.515, 3.012, 0.149], [3.928, 10.871, 10.087], [7.311, 5.032, 5.539], [11.164, 4.322, 9.609], [7.167, 4.546, 9.382], [7.859, 2.456, 3.496], [2.469, 0.11, 8.556], [0.768, 7.973, 10.447], [10.888, 13.547, 4.422], [10.057, 10.371, 2.707], [5.023, 12.389, 13.594], [6.369, 1.923, 12.274], [1.628, 6.093, 13.063], [1.831, 2.354, 5.509], [5.595, 10.979, 3.094], [1.605, 9.559, 5.097], [3.005, 7.793, 2.215], [2.009, 0.247, 2.565]], "Si": [[0.223, 9.177, 8.643], [3.085, 4.282, 5.374], [1.698, 6.032, 1.49], [13.831, 10.833, 12.989], [6.761, 6.783, 12.746], [2.862, 7.7, 4.546], [2.665, 3.936, 2.075], [9.873, 3.79, 7.784], [1.399, 2.343, 3.265], [0.427, 13.272, 7.828], [8.239, 5.45, 7.552], [9.308, 8.682, 3.959], [4.272, 8.024, 7.642]]}}, "run_times": ["melt and quench on a learned NEP in LAMMPS, and an anneal on PET-MAD-S 1.6, 6 runs (100 atoms): 1,236 to 1,389 s each on 4 vCPUs (AMD EPYC).", "r²SCAN+rVV10 relaxation in VASP, 6 runs (100 atoms): 505 to 2,259 s each on 16 vCPUs (AMD EPYC, Intel Xeon).", "r²SCAN response to a field in VASP, 3 runs (100 atoms): 1,154 to 2,498 s each on 16 vCPUs (AMD EPYC, Intel Xeon).", "r²SCAN+rVV10 force constants in VASP, 3 runs (100 atoms): 667 to 697 s each on 16 vCPUs (AMD EPYC, Intel Xeon).", "r²SCAN+rVV10 elastic constants in VASP, 6 runs (100 atoms): 656 to 1,289 s each on 16 vCPUs (AMD EPYC, Intel Xeon).", "HSE06 levels in VASP, 4 runs (100 atoms): 126 to 253 s each on 16 vCPUs (AMD EPYC, Intel Xeon).", "r²SCAN optical spectrum in VASP, 4 runs (100 atoms): 347 to 487 s each on 16 vCPUs (AMD EPYC).", "r²SCAN response to a field in VASP, with no result: 5,578 s on 16 vCPUs (AMD EPYC)."]}